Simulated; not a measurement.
{"formula": "K2CeGe2O6", "space_group": "C2/m", "property": "relaxed structure and formation energy", "method": {"name": "r²SCAN+U (U = 1 eV on Ce)", "program": "dft", "known_error": "On oxides and halides of Ce and uranium in our tests, it missed measured formation enthalpies by 0.04 eV per atom on average."}, "notes": ["A learned potential took the relaxation's first steps, and DFT finished it. No distortion of lower symmetry was looked for, except any that an order of spins or orbitals brings, so the crystal may be unstable against one.", "The hull is built from a list of measured and predicted phases of these elements, in the same method. Most of those were relaxed by a learned potential and then loosely by DFT, which in a few left the potential's cell as it was.", "The energies of the metals with a U, and of O₂, F₂ and Cl₂, each have a shift that is fitted to measured formation enthalpies.", "A label such as O1 counts that element's sites, in the structure's order.", "The formation energy is relative to bcc K, Ce's fitted energy, diamond Ge and O₂'s fitted energy.", "Our list of phases has no other structure of this formula, so none was compared.", "In our tests on UO₂, CeO₂ and CeF₃, the gap in r²SCAN+U was about 1 to 3 eV too narrow (against the measured gaps in Chen and Kaltsoyannis, J. Phys. Chem. C 126, 11426, 2022; Lukens et al., Chemical Science, 2023; and Itoh et al., Journal of Luminescence, 2009)."], "values": {"formation_energy_eV_per_atom": -2.377, "energy_above_hull_meV_per_atom": 25, "band_gap_eV": 1.76, "gap_is_direct": true, "least_direct_gap_eV": 1.76, "density_g_per_cm3": 4.21, "volume_Å3_per_atom": 16.48, "magnetic_order": "none", "dimensions_of_bonding": 3, "is_polar": false, "nearest_neighbours_Å": {"Ge–O": 1.76, "Ce–O": 2.24, "K–O": 2.81}, "neighbours": {"K": "9 O at 2.81 to 3.21 Å", "Ce": "6 O (2 at 2.24 and 4 at 2.25 Å) [CeO₆ octahedron]", "Ge": "3 O (1 at 1.76 and 2 at 1.77 Å) and 1 Ge at 2.41 Å [GeO₃, with angles of 109 and 111°]", "O1": "1 Ge at 1.76 Å, 1 Ce at 2.24 Å and 3 K (1 at 2.88 and 2 at 3.21 Å)", "O2": "1 Ge at 1.77 Å, 1 Ce at 2.25 Å and 3 K (1 at 2.81, 1 at 2.99 and 1 at 3.14 Å)"}, "shortest_distances_of_other_pairs_Å": {"K–Ge": 3.37, "K–K": 3.59, "K–Ce": 3.79, "Ce–Ge": 3.83}, "lowest_mixture_of_other_formulas": [{"formula": "K2GeO3", "space_group": "Cmce", "share_of_atoms": 0.409, "formation_energy_eV_per_atom": -2.006, "structure_is_by_analogy": true}, {"formula": "K2Ge4O7", "space_group": "P-3m1", "share_of_atoms": 0.295, "formation_energy_eV_per_atom": -1.873, "structure_is_by_analogy": true}, {"formula": "CeO2", "space_group": "Fm-3m", "share_of_atoms": 0.273, "formation_energy_eV_per_atom": -3.768, "structure_is_from": "the Materials Project"}, {"formula": "Ge", "share_of_atoms": 0.023}], "energy_above_that_mixture_meV_per_atom": 25}, "structure": {"cell": {"a": 10.193, "b": 5.999, "c": 7.026, "beta": 122.43}, "sites": [["K", "4i", 0.2078, 0, 0.686], ["Ce", "2a", 0, 0, 0], ["Ge", "4i", 0.458, 0, 0.3034], ["O", "4i", 0.2541, 0, 0.1278], ["O", "8j", 0.0365, 0.2595, 0.2556]], "relaxed_in": "r²SCAN+U (U = 1 eV on Ce)", "before_relaxation": {"source": "a calculated one from the Alexandria database", "space_group": "C2/m", "cell": {"a": 10.321, "b": 6.073, "c": 7.094, "beta": 122.12}, "sites": [["K", "4i", 0.2103, 0, 0.687], ["Ce", "2a", 0, 0, 0], ["Ge", "4i", 0.4556, 0, 0.3016], ["O", "4i", 0.2523, 0, 0.1322], ["O", "8j", 0.0328, 0.2591, 0.2519]]}}, "notes_on_the_results": {"notes": ["Through its 6 O, Ce shares corners with 6 Ge. Through its 3 O, Ge shares corners with 3 Ce. That count leaves out K.", "No moments survive from a start with parallel spins.", "Occupations of the f shells' natural orbitals, out of 1 for each spin, with U = 1 eV on Ce: Ce, 0.12, 0.10, 0.09, 0.05, 0.04, 0.03, 0.00 in both spins.", "The band gap is direct, at the zone-boundary point k = (0.5, 0.5, 0). The conduction bands are as low at the zone-boundary point k = (1, 0, 0), to within 0.01 eV. Here k is in the reciprocal axes of the conventional cell."]}, "run_times": {"relaxation_and_ground_state": ["The learned potential PET-MAD, first guess at the structure, which DFT may not use (11 atoms): 11 s on 4 vCPUs (Intel Xeon).", "r²SCAN+U single point, 2 runs (11 atoms): 42 s (60 k-points, spin-polarised) and 42 s (216 k-points) on 4 vCPUs (Intel Xeon).", "r²SCAN+U relaxation (11 atoms, 60 k-points, 7 steps): 2.0 min on 4 vCPUs (Intel Xeon).", "r²SCAN+U single point with band energies, 2 runs (11 atoms, 216 k-points): 13 s (bands at 117 k-points) and 15 s (bands at 61 k-points) on 16 vCPUs (Intel Xeon).", "r²SCAN+U single point with band energies (11 atoms, 216 k-points, bands at 30 k-points): 35 s on 4 vCPUs (Intel Xeon).", "Together these used 24 vCPU-minutes."]}}